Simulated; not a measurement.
{"series": "Fluorite oxides with 2 Y on cation sites and 1 anion vacancy, in a cell of 32 formula units, as a (001) film at +3% strain", "what_changes": "the host", "about": "These values are gathered from the members' own records, and the series may have further members that aren't given here. A pair of members is compared in the methods that have both. The methods disagree on it if two put it in opposite orders, each by more than any stated margin, and it's otherwise too close to tell if one is within that margin. Signs are counted likewise. A percentage is null where the mean size is within the margin. Agreement between methods doesn't show that they're right.", "quantities": [{"quantity": "the monoclinic (P2₁/c) phase's energy over that of the polar phase in the film's named orientation, in meV per formula unit", "methods_and_checks": ["DFT, from structures that the learned potential PET-MAD proposed. Each semilocal functional has its own relaxations, and any other method is a single point on those of r²SCAN+rVV10. A film is a bulk cell, strained from its own composition's stress-free polar phase. This phase takes its lowest orientation on that plane in r²SCAN+rVV10, while the polar one that it's set against isn't turned. The other methods mostly keep that orientation, which needn't be their lowest. The nearest checks against measurements follow, for r²SCAN+rVV10. The tetragonal phase's energy over the monoclinic's at 0 K, against the heats of that change in hot HfO2 and ZrO2: 28% too high on 2 values (mark 30%); the change is 98% off. This missed our marks. Whether the dopants with which one lab found a high remanent polarisation (Y, La, Sr, Ba, Nd, Sm and Er) favour polar over monoclinic HfO2, at 6.25%, more than those with a low one (Al, Ga, In, Mg, Co and Ni): 42 of 42 pairs go the right way. This met our marks. The order within either group wasn't tested. Which way HfO2's phases move with more Y, Sr, Ba, Mg or Ce, against experiment: 5 of 6 go the right way. This met our marks. The wrong one is Mg's."], "members": [{"member": "Hf0.5Zr0.5O2", "note": "The polar phase isn't kept in r²SCAN.", "r²SCAN+rVV10": -93.0, "PBEsol": -109.0, "LDA": -100.4, "HSE06": -117.8}, {"member": "HfO2", "note": "The polar phase isn't kept in r²SCAN.", "r²SCAN+rVV10": -98.6, "PBEsol": -112.6, "LDA": -106.1, "HSE06": -113.6}, {"member": "ZrO2", "note": "The polar phase isn't kept in r²SCAN.", "r²SCAN+rVV10": -87.8, "PBEsol": -104.8, "LDA": -95.8, "HSE06": -119.1}], "agreement": {"margin": 2.0, "all methods": {"on_each_member's_sign": {"agree": 3, "disagree": 0}, "on_each_pair's_order": {"agree": 0, "disagree": 2, "too_close_to_tell": 1}}, "PBEsol against r²SCAN+rVV10": {"on_each_member's_sign": {"agree": 3, "disagree": 0}, "on_each_pair's_order": {"agree": 3, "disagree": 0}, "mean_difference": -15.7, "mean_absolute_difference_as_percent_of_the_mean_size": 16.8, "mean_absolute_difference_in_changes_between_members_as_percent_of_their_mean_size": 27.8}, "LDA against r²SCAN+rVV10": {"on_each_member's_sign": {"agree": 3, "disagree": 0}, "on_each_pair's_order": {"agree": 3, "disagree": 0}, "mean_difference": -7.63, "mean_absolute_difference_as_percent_of_the_mean_size": 8.2, "mean_absolute_difference_in_changes_between_members_as_percent_of_their_mean_size": 5.6}, "HSE06 against r²SCAN+rVV10": {"on_each_member's_sign": {"agree": 3, "disagree": 0}, "on_each_pair's_order": {"agree": 0, "disagree": 2, "too_close_to_tell": 1}, "mean_difference": -23.7, "mean_absolute_difference_as_percent_of_the_mean_size": 25.4, "mean_absolute_difference_in_changes_between_members_as_percent_of_their_mean_size": 150.9}}}, {"quantity": "the tetragonal (P4₂/nmc) phase's energy over that of the polar phase in the film's named orientation, in meV per formula unit", "methods_and_checks": ["DFT, from structures that the learned potential PET-MAD proposed. Each semilocal functional has its own relaxations, and any other method is a single point on those of r²SCAN+rVV10. A film is a bulk cell, strained from its own composition's stress-free polar phase. This phase takes its lowest orientation on that plane in r²SCAN+rVV10, while the polar one that it's set against isn't turned. The other methods mostly keep that orientation, which needn't be their lowest. The nearest checks against measurements follow, for r²SCAN+rVV10. The tetragonal phase's energy over the monoclinic's at 0 K, against the heats of that change in hot HfO2 and ZrO2: 28% too high on 2 values (mark 30%); the change is 98% off. This missed our marks. Whether the dopants with which one lab found a high remanent polarisation (Y, La, Sr, Ba, Nd, Sm and Er) favour polar over monoclinic HfO2, at 6.25%, more than those with a low one (Al, Ga, In, Mg, Co and Ni): 42 of 42 pairs go the right way. This met our marks. The order within either group wasn't tested. Which way HfO2's phases move with more Y, Sr, Ba, Mg or Ce, against experiment: 5 of 6 go the right way. This met our marks. The wrong one is Mg's."], "members": [{"member": "Hf0.5Zr0.5O2", "note": "The polar phase isn't kept in r²SCAN. Its own record lists a doubt. The cell that is listed as tetragonal is so only on average. It has distorted with the cell's own period, and only 4% of the Hf and Zr that could have eight bonds keep them. An undistorted tetragonal phase would lie higher.", "r²SCAN+rVV10": 0.7, "PBEsol": -6.5, "LDA": 6.0, "HSE06": -17.0}, {"member": "HfO2", "note": "The polar phase isn't kept in r²SCAN. Its own record lists a doubt. The cell that is listed as tetragonal is so only on average. It has distorted with the cell's own period, and only 8% of the Hf and Zr that could have eight bonds keep them. An undistorted tetragonal phase would lie higher.", "r²SCAN+rVV10": -0.6, "PBEsol": -7.5, "LDA": 5.2, "HSE06": -14.3}, {"member": "ZrO2", "note": "No value, as the tetragonal phase distorted past our own limits for counting it as that phase."}], "agreement": {"margin": 2.0, "all methods": {"on_each_member's_sign": {"agree": 0, "disagree": 2}, "on_each_pair's_order": {"agree": 0, "disagree": 0, "too_close_to_tell": 1}}, "PBEsol against r²SCAN+rVV10": {"on_each_member's_sign": {"agree": 0, "disagree": 0, "too_close_to_tell": 2}, "on_each_pair's_order": {"agree": 0, "disagree": 0, "too_close_to_tell": 1}, "mean_difference": -7.05, "mean_absolute_difference_as_percent_of_the_mean_size": null, "mean_absolute_difference_in_changes_between_members_as_percent_of_their_mean_size": null}, "LDA against r²SCAN+rVV10": {"on_each_member's_sign": {"agree": 0, "disagree": 0, "too_close_to_tell": 2}, "on_each_pair's_order": {"agree": 0, "disagree": 0, "too_close_to_tell": 1}, "mean_difference": 5.55, "mean_absolute_difference_as_percent_of_the_mean_size": null, "mean_absolute_difference_in_changes_between_members_as_percent_of_their_mean_size": null}, "HSE06 against r²SCAN+rVV10": {"on_each_member's_sign": {"agree": 0, "disagree": 0, "too_close_to_tell": 2}, "on_each_pair's_order": {"agree": 0, "disagree": 0, "too_close_to_tell": 1}, "mean_difference": -15.7, "mean_absolute_difference_as_percent_of_the_mean_size": null, "mean_absolute_difference_in_changes_between_members_as_percent_of_their_mean_size": null}}}, {"quantity": "the best-oriented polar phase's energy over that of the polar phase in the film's named orientation, in meV per formula unit", "methods_and_checks": ["DFT, from structures that the learned potential PET-MAD proposed. Each semilocal functional has its own relaxations, and any other method is a single point on those of r²SCAN+rVV10. A film is a bulk cell, strained from its own composition's stress-free polar phase. This phase takes its lowest orientation on that plane in r²SCAN+rVV10, while the polar one that it's set against isn't turned. The other methods mostly keep that orientation, which needn't be their lowest. The nearest checks against measurements follow, for r²SCAN+rVV10. The tetragonal phase's energy over the monoclinic's at 0 K, against the heats of that change in hot HfO2 and ZrO2: 28% too high on 2 values (mark 30%); the change is 98% off. This missed our marks. Whether the dopants with which one lab found a high remanent polarisation (Y, La, Sr, Ba, Nd, Sm and Er) favour polar over monoclinic HfO2, at 6.25%, more than those with a low one (Al, Ga, In, Mg, Co and Ni): 42 of 42 pairs go the right way. This met our marks. The order within either group wasn't tested. Which way HfO2's phases move with more Y, Sr, Ba, Mg or Ce, against experiment: 5 of 6 go the right way. This met our marks. The wrong one is Mg's."], "members": [{"member": "Hf0.5Zr0.5O2", "note": "The polar phase isn't kept in r²SCAN.", "r²SCAN+rVV10": -25.0, "PBEsol": -23.2, "LDA": -23.3, "HSE06": -23.8}, {"member": "HfO2", "note": "The polar phase isn't kept in r²SCAN.", "r²SCAN+rVV10": -27.3, "PBEsol": -24.9, "LDA": -25.1, "HSE06": -23.5}, {"member": "ZrO2", "note": "The polar phase isn't kept in r²SCAN.", "r²SCAN+rVV10": -23.7, "PBEsol": -22.0, "LDA": -22.3, "HSE06": -24.5}], "agreement": {"margin": 2.0, "all methods": {"on_each_member's_sign": {"agree": 3, "disagree": 0}, "on_each_pair's_order": {"agree": 0, "disagree": 0, "too_close_to_tell": 3}}, "PBEsol against r²SCAN+rVV10": {"on_each_member's_sign": {"agree": 3, "disagree": 0}, "on_each_pair's_order": {"agree": 1, "disagree": 0, "too_close_to_tell": 2}, "mean_difference": 1.97, "mean_absolute_difference_as_percent_of_the_mean_size": 7.8, "mean_absolute_difference_in_changes_between_members_as_percent_of_their_mean_size": 19.4}, "LDA against r²SCAN+rVV10": {"on_each_member's_sign": {"agree": 3, "disagree": 0}, "on_each_pair's_order": {"agree": 1, "disagree": 0, "too_close_to_tell": 2}, "mean_difference": 1.77, "mean_absolute_difference_as_percent_of_the_mean_size": 7.0, "mean_absolute_difference_in_changes_between_members_as_percent_of_their_mean_size": 22.2}, "HSE06 against r²SCAN+rVV10": {"on_each_member's_sign": {"agree": 3, "disagree": 0}, "on_each_pair's_order": {"agree": 0, "disagree": 0, "too_close_to_tell": 3}, "mean_difference": 1.4, "mean_absolute_difference_as_percent_of_the_mean_size": 7.6, "mean_absolute_difference_in_changes_between_members_as_percent_of_their_mean_size": 127.8}}}, {"quantity": "the polar phase's gap, in eV", "methods_and_checks": ["DFT, from structures that the learned potential PET-MAD proposed. Each semilocal functional has its own relaxations, and any other method is a single point on those of r²SCAN+rVV10. A film is a bulk cell, strained from its own composition's stress-free polar phase. The gap counts a defect's level. The nearest checks against measurements follow. The HSE06 gap, against a film of Hf0.5Zr0.5O2: 6% too high on 1 value (mark 10%). This met our marks."], "members": [{"member": "Hf0.5Zr0.5O2", "note": "The polar phase isn't kept in r²SCAN.", "r²SCAN+rVV10": 3.78, "PBEsol": 3.41, "LDA": 3.33, "HSE06": 4.89}, {"member": "HfO2", "note": "The polar phase isn't kept in r²SCAN.", "r²SCAN+rVV10": 3.86, "PBEsol": 3.48, "LDA": 3.39, "HSE06": 4.99}, {"member": "ZrO2", "note": "The polar phase isn't kept in r²SCAN.", "r²SCAN+rVV10": 3.74, "PBEsol": 3.36, "LDA": 3.29, "HSE06": 4.84}], "agreement": {"margin": 0.03, "all methods": {"on_each_member's_sign": {"agree": 3, "disagree": 0}, "on_each_pair's_order": {"agree": 3, "disagree": 0}}, "PBEsol against r²SCAN+rVV10": {"on_each_member's_sign": {"agree": 3, "disagree": 0}, "on_each_pair's_order": {"agree": 3, "disagree": 0}, "mean_difference": -0.377, "mean_absolute_difference_as_percent_of_the_mean_size": 9.9, "mean_absolute_difference_in_changes_between_members_as_percent_of_their_mean_size": 8.3}, "LDA against r²SCAN+rVV10": {"on_each_member's_sign": {"agree": 3, "disagree": 0}, "on_each_pair's_order": {"agree": 3, "disagree": 0}, "mean_difference": -0.457, "mean_absolute_difference_as_percent_of_the_mean_size": 12.0, "mean_absolute_difference_in_changes_between_members_as_percent_of_their_mean_size": 16.7}, "HSE06 against r²SCAN+rVV10": {"on_each_member's_sign": {"agree": 3, "disagree": 0}, "on_each_pair's_order": {"agree": 3, "disagree": 0}, "mean_difference": 1.11, "mean_absolute_difference_as_percent_of_the_mean_size": 29.3, "mean_absolute_difference_in_changes_between_members_as_percent_of_their_mean_size": 25.0}}}, {"quantity": "the barrier to uniform reversal across the cation planes, in meV per formula unit", "methods_and_checks": ["DFT, from structures that the learned potential PET-MAD proposed. Each semilocal functional has its own relaxations, and any other method is a single point on those of r²SCAN+rVV10. A film is a bulk cell, strained from its own composition's stress-free polar phase. A barrier is its top over the starting state, so it leaves out the larger climb from any lower structure on the way. Barriers have no measured values. The nearest checks against measurements follow, for r²SCAN+rVV10. The steepest slope of a uniform reversal's energy against its polarisation, on the route where it's least, against the coercive fields along c of (111) HfO2 films with Ce, Y or Zr: 7.7 times as large on 5 values (mark 50%). This missed our marks. Films switch by nuclei and moving walls."], "members": [{"member": "Hf0.5Zr0.5O2", "note": "The polar phase isn't kept in r²SCAN.", "r²SCAN+rVV10": 156.9, "PBEsol": 157.3, "LDA": 140.7, "HSE06": 198.2}, {"member": "HfO2", "note": "The polar phase isn't kept in r²SCAN.", "r²SCAN+rVV10": 171.6, "PBEsol": 171.1, "LDA": 154.9, "HSE06": 209.9}, {"member": "ZrO2", "note": "The polar phase isn't kept in r²SCAN.", "r²SCAN+rVV10": 145.7, "PBEsol": 146.4, "LDA": 128.9, "HSE06": 190.9}], "agreement": {"margin": 2.0, "all methods": {"on_each_member's_sign": {"agree": 3, "disagree": 0}, "on_each_pair's_order": {"agree": 3, "disagree": 0}}, "PBEsol against r²SCAN+rVV10": {"on_each_member's_sign": {"agree": 3, "disagree": 0}, "on_each_pair's_order": {"agree": 3, "disagree": 0}, "mean_difference": 0.2, "mean_absolute_difference_as_percent_of_the_mean_size": 0.3, "mean_absolute_difference_in_changes_between_members_as_percent_of_their_mean_size": 4.6}, "LDA against r²SCAN+rVV10": {"on_each_member's_sign": {"agree": 3, "disagree": 0}, "on_each_pair's_order": {"agree": 3, "disagree": 0}, "mean_difference": -16.6, "mean_absolute_difference_as_percent_of_the_mean_size": 10.5, "mean_absolute_difference_in_changes_between_members_as_percent_of_their_mean_size": 2.3}, "HSE06 against r²SCAN+rVV10": {"on_each_member's_sign": {"agree": 3, "disagree": 0}, "on_each_pair's_order": {"agree": 3, "disagree": 0}, "mean_difference": 41.6, "mean_absolute_difference_as_percent_of_the_mean_size": 26.3, "mean_absolute_difference_in_changes_between_members_as_percent_of_their_mean_size": 26.6}}}, {"quantity": "the barrier on the lowest free path found, in meV per formula unit", "methods_and_checks": ["DFT, from structures that the learned potential PET-MAD proposed. Each semilocal functional has its own relaxations, and any other method is a single point on those of r²SCAN+rVV10. A film is a bulk cell, strained from its own composition's stress-free polar phase. A barrier is its top over the starting state, so it leaves out the larger climb from any lower structure on the way. On a free path the rows of atoms needn't reverse in step, so its barrier depends on the cell's size. The main method is r²SCAN+rVV10. The other methods have only the saddle that is highest in the main one. Barriers have no measured values. The nearest checks against measurements follow, for r²SCAN+rVV10. The steepest slope of a uniform reversal's energy against its polarisation, on the route where it's least, against the coercive fields along c of (111) HfO2 films with Ce, Y or Zr: 7.7 times as large on 5 values (mark 50%). This missed our marks. Films switch by nuclei and moving walls."], "members": [{"member": "Hf0.5Zr0.5O2", "note": "The polar phase isn't kept in r²SCAN. Its rows are in step at its top. Not every route had a reversed state to search towards. Its own record lists a doubt. In PET-MAD the free path passes through a structure 95 meV per formula unit below both polar states. The barrier that is given counts from the start, and the climb out of that structure is larger. The structure found as the free path's top lies no higher than an end of its path in HSE06 (11.3 meV per formula unit), so it's no top there, and isn't given as a barrier.", "r²SCAN+rVV10": 16.3, "PBEsol": 14.6, "LDA": 19.6}, {"member": "HfO2", "note": "The polar phase isn't kept in r²SCAN. Its rows are in step at its top. Not every route had a reversed state to search towards. Its own record lists a doubt. In PET-MAD the free path passes through a structure 106 meV per formula unit below both polar states. The barrier that is given counts from the start, and the climb out of that structure is larger.", "r²SCAN+rVV10": 18.5, "PBEsol": 15.9, "LDA": 21.4, "HSE06": 13.7}, {"member": "ZrO2", "note": "The polar phase isn't kept in r²SCAN. Its rows are in step at its top. Not every route had a reversed state to search towards. Its own record lists a doubt. In PET-MAD the free path passes through a structure 90 meV per formula unit below both polar states. The barrier that is given counts from the start, and the climb out of that structure is larger. The structure found as the free path's top lies no higher than an end of its path in HSE06 (8.7 meV per formula unit), so it's no top there, and isn't given as a barrier.", "r²SCAN+rVV10": 15.4, "PBEsol": 13.6, "LDA": 18.8}], "agreement": {"margin": 2.0, "all methods": {"on_each_member's_sign": {"agree": 3, "disagree": 0}, "on_each_pair's_order": {"agree": 1, "disagree": 0, "too_close_to_tell": 2}}, "PBEsol against r²SCAN+rVV10": {"on_each_member's_sign": {"agree": 3, "disagree": 0}, "on_each_pair's_order": {"agree": 1, "disagree": 0, "too_close_to_tell": 2}, "mean_difference": -2.03, "mean_absolute_difference_as_percent_of_the_mean_size": 12.2, "mean_absolute_difference_in_changes_between_members_as_percent_of_their_mean_size": 29.0}, "LDA against r²SCAN+rVV10": {"on_each_member's_sign": {"agree": 3, "disagree": 0}, "on_each_pair's_order": {"agree": 1, "disagree": 0, "too_close_to_tell": 2}, "mean_difference": 3.2, "mean_absolute_difference_as_percent_of_the_mean_size": 19.1, "mean_absolute_difference_in_changes_between_members_as_percent_of_their_mean_size": 16.1}}}, {"quantity": "the polarisation that reverses by the tetragonal structure, in μC/cm²", "methods_and_checks": ["DFT, from structures that the learned potential PET-MAD proposed. Each semilocal functional has its own relaxations, and any other method is a single point on those of r²SCAN+rVV10. A film is a bulk cell, strained from its own composition's stress-free polar phase. The nearest checks against measurements follow, for r²SCAN+rVV10. The polarisation by the tetragonal route, against spontaneous ones inferred from Y-doped HfO2 films: 12% off on 3 values (mark 20%). This met our marks. That polarisation, against √3 times the remanent one of (111) HfO2 films with Ce, Y or Zr: 2.1 times as large on 5 values (mark 20%); the changes are 46% off; 2 of 2 go the right way. This missed our marks. A remanent value counts only the part of a film that is polar and switches."], "members": [{"member": "Hf0.5Zr0.5O2", "note": "The polar phase isn't kept in r²SCAN.", "r²SCAN+rVV10": 37.0, "PBEsol": 37.9, "LDA": 42.5}, {"member": "HfO2", "note": "The polar phase isn't kept in r²SCAN.", "r²SCAN+rVV10": 37.3, "PBEsol": 38.0, "LDA": 42.7}, {"member": "ZrO2", "note": "The polar phase isn't kept in r²SCAN.", "r²SCAN+rVV10": 35.9, "PBEsol": 37.4, "LDA": 41.9}], "agreement": {"margin": 0.3, "all methods": {"on_each_member's_sign": {"agree": 3, "disagree": 0}, "on_each_pair's_order": {"agree": 2, "disagree": 0, "too_close_to_tell": 1}}, "PBEsol against r²SCAN+rVV10": {"on_each_member's_sign": {"agree": 3, "disagree": 0}, "on_each_pair's_order": {"agree": 2, "disagree": 0, "too_close_to_tell": 1}, "mean_difference": 1.03, "mean_absolute_difference_as_percent_of_the_mean_size": 2.8, "mean_absolute_difference_in_changes_between_members_as_percent_of_their_mean_size": 57.1}, "LDA against r²SCAN+rVV10": {"on_each_member's_sign": {"agree": 3, "disagree": 0}, "on_each_pair's_order": {"agree": 2, "disagree": 0, "too_close_to_tell": 1}, "mean_difference": 5.63, "mean_absolute_difference_as_percent_of_the_mean_size": 15.3, "mean_absolute_difference_in_changes_between_members_as_percent_of_their_mean_size": 42.9}}}, {"quantity": "the polarisation that reverses across the cation planes, in μC/cm²", "methods_and_checks": ["DFT, from structures that the learned potential PET-MAD proposed. Each semilocal functional has its own relaxations, and any other method is a single point on those of r²SCAN+rVV10. A film is a bulk cell, strained from its own composition's stress-free polar phase. The nearest checks against measurements follow, for r²SCAN+rVV10. The polarisation by the tetragonal route, against spontaneous ones inferred from Y-doped HfO2 films: 12% off on 3 values (mark 20%). This met our marks. That polarisation, against √3 times the remanent one of (111) HfO2 films with Ce, Y or Zr: 2.1 times as large on 5 values (mark 20%); the changes are 46% off; 2 of 2 go the right way. This missed our marks. A remanent value counts only the part of a film that is polar and switches."], "members": [{"member": "Hf0.5Zr0.5O2", "note": "The polar phase isn't kept in r²SCAN.", "r²SCAN+rVV10": 71.8, "PBEsol": 71.4, "LDA": 68.5}, {"member": "HfO2", "note": "The polar phase isn't kept in r²SCAN.", "r²SCAN+rVV10": 73.0, "PBEsol": 72.5, "LDA": 69.3}, {"member": "ZrO2", "note": "The polar phase isn't kept in r²SCAN.", "r²SCAN+rVV10": 72.3, "PBEsol": 71.6, "LDA": 68.6}], "agreement": {"margin": 0.3, "all methods": {"on_each_member's_sign": {"agree": 3, "disagree": 0}, "on_each_pair's_order": {"agree": 2, "disagree": 0, "too_close_to_tell": 1}}, "PBEsol against r²SCAN+rVV10": {"on_each_member's_sign": {"agree": 3, "disagree": 0}, "on_each_pair's_order": {"agree": 2, "disagree": 0, "too_close_to_tell": 1}, "mean_difference": -0.533, "mean_absolute_difference_as_percent_of_the_mean_size": 0.7, "mean_absolute_difference_in_changes_between_members_as_percent_of_their_mean_size": 25.0}, "LDA against r²SCAN+rVV10": {"on_each_member's_sign": {"agree": 3, "disagree": 0}, "on_each_pair's_order": {"agree": 2, "disagree": 0, "too_close_to_tell": 1}, "mean_difference": -3.57, "mean_absolute_difference_as_percent_of_the_mean_size": 4.9, "mean_absolute_difference_in_changes_between_members_as_percent_of_their_mean_size": 33.3}}}]}